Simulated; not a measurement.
{"formula": "Zn2CoF6", "space_group": "C2/c", "property": "band gap and magnetic moments under pressure", "method": {"name": "r²SCAN+U (U = 2.3 eV on Co), from cells of slightly less and more volume with the shape and atoms relaxed, at 0 K", "program": "dft", "known_error": "In our tests of r²SCAN on nine mostly stiff crystals without moments, the gap's dE/d ln V was on average 1.0 eV from the measured one and its dE/dP 7 meV per GPa, though a soft crystal's error per GPa can be many times that, and those tests say nothing of a magnet's slopes."}, "notes": ["The remaining notes are on the crystal's structure and ground state.", "In our tests on five chlorides and bromides, the gap in r²SCAN with a U was up to 1.5 eV too narrow. We have tested no fluoride, whose gap may be several eV too narrow.", "r²SCAN+U can choose the wrong magnetic order, or give one to a crystal that really has none."], "caution": "Some of these results are doubtful; see the notes after them.", "values": {"gap_slope_with_pressure_meV_per_GPa": null, "gap_slope_with_log_volume_eV": null, "least_direct_gap_slope_with_log_volume_eV": null, "log_moment_slope_with_log_volume": 0.01, "hydrostatic_bulk_modulus_GPa": 65.2}, "structure": {"cell": {"a": 8.639, "b": 9.954, "c": 5.022, "beta": 106.59}, "sites": [["Zn", "8f", 0.1704, 0.0968, -0.0009], ["Co", "4e", 0, 0.4004, 0.25], ["F", "8f", 0.0989, 0.0884, 0.5885], ["F", "8f", 0.1378, 0.2813, 0.1016], ["F", "8f", 0.1478, 0.4521, 0.6359]], "relaxed_in": "r²SCAN+U (U = 2.3 eV on Co)", "starting_structure": "a calculated one from the Alexandria database"}, "ground_state": {"method": "r²SCAN+U", "program": "dft", "energy_above_hull_meV_per_atom": 84, "band_gap_eV": 3.55, "magnetic_order": "antiferromagnetic", "kind_of_order_is_decided_in_this_method": false}, "notes_on_the_results": {"notes": ["With 2% less and more volume (steps of 0.02 in ln V), and the shape and atoms relaxed, in the same magnetic order, the pressure changes by +1.50 and −1.11 GPa, which is a bulk modulus of 65.2 GPa. Each 1% of volume changes a by 0.49%, b by −0.09% and c by 0.53%, and the angles too.", "The r²SCAN+U gap changes by +5 meV when squeezed and by +8 meV when stretched. Those make no single slope. The squeezed side alone gives a dE/d ln V of −0.26 eV and the stretched side 0.39, and neither counts as a result.", "The least direct gap changes by +5 meV when squeezed and by +8 meV when stretched. Those make no single slope. The squeezed side alone gives a dE/d ln V of −0.26 eV and the stretched side 0.39, and neither counts as a result.", "The integral of the spin density's size, which is 0.34 μB per atom, changes by −0.01% when squeezed and by +0.01% when stretched, so d ln m/d ln V is 0.01.", "The remaining notes are on the crystal's structure and ground state.", "The magnetic order is undecided, since the lowest states are too close to rank with confidence.", "The gap depends on the order: in r²SCAN+U and on the same k-points, another state, with a net moment of 3.0 μB per formula unit, has a gap that is 0.08 eV narrower."]}, "run_times": {"this_property": ["r²SCAN+U relaxation in a fixed cell, 9 runs (36 atoms, 108 k-points, spin-polarised): from 1.8 min (2 steps) to 4.8 min (5 steps) on 16 vCPUs (Intel Xeon), summing to 31 min.", "r²SCAN+U single point with band energies, 3 runs (36 atoms, 108 k-points, spin-polarised): from 73 s to 1.9 min (both of those: bands at 36 k-points) on 16 vCPUs (Intel Xeon), summing to 4.5 min.", "Together these used 9.4 vCPU-hours."]}}